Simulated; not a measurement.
{"material": "amorphous SiO₂/largely crystalline HfO₂ with an oxide layer of 75% Nb and 25% Ac", "family": "dipole layers between amorphous silica and largely crystalline hafnia", "design": {"dopant": "Ac", "codopant": "Nb", "share": 75}, "added_cations_1e14_per_cm2": {"Ac": 1.81, "Nb": 5.44}, "method": "Learned potentials made this structure. NEP89 quenched the two films, and PET-MAD relaxed them, and then, with every mass set to 25 u, melted the middle of the stack at 5000 K, held it at 3200 K for 4.5 ps, cooled it to 1400 K in 9 ps and then to 100 K, and relaxed it. r²SCAN at 500 eV (PAW, Γ point, dipole correction) then relaxed it for up to 12 steps, towards 0.12 eV/Å. Atoms tagged 0 stayed where the potentials put them, and those tagged 2 moved as one body. The undoped stacks' and crystalline oxides' values were calculated beforehand in the DFT code, with the same PAW files. A threshold shift is the vacuum step of a blank, which is the same stack with a layer of HfO₂, less this stack's.", "check_against_measurements": "This method missed its check: for six elements, differences between mean shifts were 0.32 V off, where 0.25 was allowed and predicting no change gives 0.44. That supports a large change's direction, and not its size. The other quantities are unchecked. No measured shift was compared for Ac. No measured shift was compared for Nb.", "limits": "There is no silicon channel, gate metal or fixed charge, and the layer was put at the interface by hand. The potentials have no explicit long-range electrostatics. PET-MAD's energies favour large dipoles more than r²SCAN's do, so it probably exaggerates differences between layers. The slab's free faces can set its gap. The melt's height is fixed by an assumed volume for each oxide, which the added thickness mostly repeats.", "note": "This is one small glass. Its step scatters from glass to glass by 0.6 to 1.2 V, depending on the layer, so only the mean of many is a prediction. A state's shares are as the DFT code divides it among the atoms, and another division would give other shares.", "zero_of_the_shifts": "The blank only adds HfO₂ to HfO₂, which should shift nothing, yet its vacuum step lies 0.26 ± 0.05 V from that of the stack with no layer, for an unknown cause. So the zero of these shifts is unsure by about that much, and those from the blank were mostly more negative than the measured ones. This layer's mean shift is negative from the blank and positive from the stack with no layer, so the calculation doesn't show which way it moves a threshold.", "threshold_shift_of_all_cells_V": {"mean": -0.181, "standard_error": 0.074, "cells": 128, "mean_from_the_stack_with_no_layer": 0.084}, "r2SCAN": {"vacuum_step_hafnia_less_silica_eV": -1.147, "slab_gap_eV": 3.646, "highest_filled_state_shares": {"O": 0.95, "Si": 0.0, "Hf": 0.04, "Nb": 0.01, "Ac": 0.0}, "lowest_empty_state_shares": {"O": 0.35, "Si": 0.01, "Hf": 0.04, "Nb": 0.6, "Ac": 0.0}, "threshold_shift_V": 0.181, "largest_force_left_eV_per_angstrom": 0.274, "dopants": {"Ac": {"effective_coordination_number": 7.69, "oxygen_bond_angstrom": 2.596, "share_of_its_oxygens_on_Si": 0.24, "share_of_its_oxygens_on_Hf": 0.59}, "Nb": {"effective_coordination_number": 4.56, "oxygen_bond_angstrom": 1.932, "share_of_its_oxygens_on_Si": 0.3, "share_of_its_oxygens_on_Hf": 0.44}}, "Si_O_Si_bridges": 43, "oxygens_on_one_Si": 10, "O_O_bonds": 0}, "HSE06_on_that_structure": {"vacuum_step_hafnia_less_silica_eV": -1.267, "slab_gap_eV": 4.763}, "structure_from_the_learned_potentials": {"cell_angstrom": [10.5, 10.5, 30.0], "elements": "O Si Si Si O O O Si O O O O O O O Si O O Si Si O O Si O O Si O O Si O Si O Si O Si O O O Si O O O O O Si Si O O O Si O O O O Si O O Si O O O O O Si O Si O Si Si Si O O O O Hf O O O Hf Hf O Hf O Hf Hf O O Hf O O O O Hf O O O O Hf Hf O O O Hf O O Hf O O O O Hf O Hf Hf O O Hf Hf Hf O O O O O O O O O Hf O O Hf Hf Hf Hf O O O O Hf O O O O Nb O O Nb O Nb O O O O O Nb O O O O Ac O O O O O Nb O Nb Ac", "tags": "00010101100101010011101101110001011110000001000010010101011110101100010112121211111222221212111212222222112122211212121121221211112122121122211111111111111111111111111111", "positions_angstrom": [[7.743, 0.365, 5.726], [9.655, 6.299, 8.345], [7.18, 1.645, 6.601], [8.656, 6.908, 11.364], [1.966, 5.513, 5.928], [3.037, 4.072, 9.88], [10.245, 7.582, 7.56], [2.217, 9.322, 10.502], [1.596, 2.525, 11.168], [6.762, 8.245, 5.532], [7.498, 1.3, 8.179], [1.096, 10.396, 10.996], [8.402, 5.485, 7.694], [5.767, 9.892, 12.572], [0.429, 5.288, 8.266], [9.806, 1.583, 17.503], [3.124, 0.401, 6.952], [3.268, 7.054, 7.69], [1.124, 6.806, 11.97], [1.99, 3.887, 11.996], [3.228, 10.086, 13.79], [9.973, 4.476, 5.974], [4.298, 4.786, 10.661], [2.953, 8.448, 15.994], [5.882, 6.712, 7.519], [6.926, 4.215, 11.86], [7.74, 8.199, 11.788], [7.142, 10.159, 10.278], [1.796, 0.036, 7.822], [5.55, 1.588, 6.402], [4.544, 6.226, 8.277], [1.754, 7.809, 10.835], [3.195, 3.532, 8.369], [9.115, 6.787, 9.796], [8.9, 1.781, 12.14], [0.666, 9.249, 18.857], [7.766, 2.862, 11.755], [1.057, 1.199, 8.717], [6.973, 10.341, 8.728], [4.412, 6.795, 5.392], [4.245, 4.676, 7.895], [9.366, 8.758, 5.54], [4.045, 2.17, 8.478], [4.438, 1.674, 12.85], [7.913, 9.271, 6.121], [8.308, 4.665, 6.297], [7.144, 5.593, 5.493], [2.264, 9.379, 8.868], [9.73, 1.641, 10.74], [2.872, 6.86, 6.113], [5.365, 10.351, 8.37], [4.511, 6.245, 9.925], [7.734, 9.245, 7.769], [3.583, 9.913, 11.212], [6.051, 6.814, 5.907], [8.241, 0.324, 12.509], [7.751, 3.126, 6.271], [7.22, 9.742, 11.838], [10.03, 7.082, 12.193], [0.427, 8.857, 15.382], [5.785, 4.167, 10.685], [1.903, 3.441, 7.357], [5.681, 2.67, 15.444], [0.908, 4.65, 6.834], [1.172, 5.209, 11.535], [4.254, 0.038, 12.578], [0.64, 10.018, 6.851], [0.274, 8.526, 6.36], [4.538, 0.976, 7.52], [0.772, 1.355, 10.363], [1.712, 7.989, 5.722], [9.78, 0.116, 16.917], [4.476, 3.836, 17.468], [2.187, 5.635, 22.787], [7.211, 0.308, 19.39], [10.16, 2.14, 22.58], [8.814, 7.401, 20.651], [2.188, 9.136, 22.79], [9.963, 2.184, 20.526], [2.432, 4.159, 18.278], [3.246, 9.055, 18.852], [4.86, 5.641, 20.491], [3.18, 6.046, 17.85], [3.654, 9.134, 24.187], [6.318, 0.391, 23.085], [7.433, 2.142, 22.788], [4.905, 5.64, 22.603], [6.318, 7.389, 23.085], [10.26, 4.85, 14.696], [4.948, 0.388, 24.56], [9.754, 2.368, 13.4], [7.764, 3.891, 24.604], [9.89, 9.169, 20.528], [3.571, 0.429, 20.523], [8.751, 0.444, 20.774], [7.43, 9.141, 22.79], [3.547, 7.219, 20.472], [3.653, 2.134, 24.187], [8.91, 2.139, 24.168], [10.203, 7.39, 24.534], [7.762, 0.392, 24.603], [10.159, 5.638, 22.58], [3.652, 5.634, 24.185], [4.905, 9.14, 22.604], [4.104, 5.029, 15.046], [1.896, 7.338, 19.097], [2.505, 7.384, 24.603], [6.046, 0.269, 20.992], [2.506, 3.884, 24.603], [4.949, 7.386, 24.56], [1.074, 0.384, 23.068], [8.699, 5.799, 18.795], [9.953, 5.483, 20.427], [1.074, 3.884, 23.065], [0.83, 7.482, 20.847], [2.505, 0.384, 24.608], [4.609, 2.312, 20.423], [8.91, 5.638, 24.167], [2.086, 0.368, 19.137], [8.798, 3.773, 20.328], [10.204, 3.886, 24.536], [1.561, 3.898, 16.516], [10.201, 0.389, 24.536], [4.949, 3.888, 24.561], [2.751, 0.264, 16.965], [4.906, 2.141, 22.604], [3.563, 4.098, 20.153], [5.895, 9.164, 18.874], [4.641, 9.044, 20.521], [6.106, 7.454, 20.898], [2.188, 2.133, 22.789], [4.41, 9.144, 17.135], [1.073, 7.385, 23.065], [8.909, 9.139, 24.168], [7.505, 7.377, 19.065], [7.432, 5.64, 22.788], [0.728, 3.738, 21.002], [0.515, 1.828, 18.627], [7.764, 7.389, 24.602], [6.318, 3.89, 23.086], [10.159, 9.139, 22.58], [8.529, 9.242, 18.929], [0.872, 0.401, 20.864], [5.336, 0.34, 16.659], [4.288, 1.92, 16.808], [5.971, 3.874, 20.93], [3.174, 2.102, 18.621], [4.601, 3.234, 14.059], [1.081, 5.427, 19.195], [5.053, 5.664, 16.591], [6.702, 5.108, 16.273], [3.609, 4.443, 12.13], [7.813, 5.563, 11.746], [8.532, 1.701, 18.544], [8.363, 7.782, 16.985], [9.917, 8.682, 17.087], [5.879, 1.87, 18.916], [0.599, 7.246, 17.452], [5.933, 5.92, 18.771], [5.373, 7.515, 16.555], [7.39, 3.88, 18.2], [1.854, 3.528, 13.59], [9.588, 2.759, 16.444], [3.317, 2.21, 15.324], [6.07, 4.124, 13.24], [0.997, 1.098, 15.059], [0.296, 3.172, 14.841], [1.948, 7.067, 13.289], [1.949, 10.078, 15.208], [1.697, 6.285, 15.389]]}, "structure_after_r2SCAN": {"cell_angstrom": [10.5, 10.5, 30.0], "elements": "O Si Si Si O O O Si O O O O O O O Si O O Si Si O O Si O O Si O O Si O Si O Si O Si O O O Si O O O O O Si Si O O O Si O O O O Si O O Si O O O O O Si O Si O Si Si Si O O O O Hf O O O Hf Hf O Hf O Hf Hf O O Hf O O O O Hf O O O O Hf Hf O O O Hf O O Hf O O O O Hf O Hf Hf O O Hf Hf Hf O O O O O O O O O Hf O O Hf Hf Hf Hf O O O O Hf O O O O Nb O O Nb O Nb O O O O O Nb O O O O Ac O O O O O Nb O Nb Ac", "tags": "00010101100101010011101101110001011110000001000010010101011110101100010112121211111222221212111212222222112122211212121121221211112122121122211111111111111111111111111111", "positions_angstrom": [[7.743, 0.365, 5.726], [9.655, 6.299, 8.345], [7.18, 1.645, 6.601], [8.66, 6.695, 11.366], [1.966, 5.513, 5.928], [3.02, 4.072, 9.868], [10.245, 7.582, 7.56], [2.263, 9.25, 10.479], [1.469, 2.604, 11.082], [6.762, 8.245, 5.532], [7.498, 1.3, 8.179], [1.322, 10.444, 11.054], [8.402, 5.485, 7.694], [5.847, 9.548, 12.563], [0.429, 5.288, 8.266], [9.804, 0.634, 17.286], [3.124, 0.401, 6.952], [3.268, 7.054, 7.69], [1.098, 6.885, 12.048], [2.014, 3.81, 12.04], [3.444, 9.612, 13.722], [9.973, 4.476, 5.974], [4.317, 4.711, 10.662], [2.899, 7.688, 15.824], [5.882, 6.712, 7.519], [6.973, 3.961, 11.807], [7.692, 7.948, 11.685], [7.129, 10.038, 10.257], [1.796, 0.036, 7.822], [5.55, 1.588, 6.402], [4.544, 6.226, 8.277], [1.655, 7.781, 10.806], [3.195, 3.532, 8.369], [9.162, 6.687, 9.819], [8.905, 1.488, 12.035], [0.68, 8.361, 18.587], [7.812, 2.608, 11.617], [1.057, 1.199, 8.717], [6.973, 10.341, 8.728], [4.412, 6.795, 5.392], [4.245, 4.676, 7.895], [9.366, 8.758, 5.54], [4.045, 2.17, 8.478], [4.496, 1.306, 12.64], [7.913, 9.271, 6.121], [8.308, 4.665, 6.297], [7.144, 5.593, 5.493], [2.264, 9.379, 8.868], [9.726, 1.352, 10.639], [2.872, 6.86, 6.113], [5.365, 10.351, 8.37], [4.535, 6.188, 9.933], [7.734, 9.245, 7.769], [3.718, 9.585, 11.115], [6.051, 6.814, 5.907], [8.269, 0.046, 12.452], [7.751, 3.126, 6.271], [7.246, 9.494, 11.773], [9.988, 6.969, 12.24], [0.293, 7.946, 15.237], [5.8, 4.069, 10.66], [1.903, 3.441, 7.357], [5.841, 1.887, 15.302], [0.908, 4.65, 6.834], [1.303, 5.268, 11.836], [4.353, -0.331, 12.501], [0.64, 10.018, 6.851], [0.274, 8.526, 6.36], [4.538, 0.976, 7.52], [0.801, 1.313, 10.351], [1.712, 7.989, 5.722], [9.64, -0.81, 16.686], [4.515, 2.989, 17.284], [2.226, 4.687, 22.541], [7.248, -0.614, 19.173], [10.199, 1.192, 22.335], [8.896, 6.443, 20.407], [2.226, 8.188, 22.544], [9.987, 1.235, 20.276], [2.497, 3.321, 18.11], [3.264, 8.177, 18.606], [4.926, 4.735, 20.272], [3.179, 5.213, 17.6], [3.692, 8.187, 23.942], [6.356, -0.556, 22.84], [7.472, 1.195, 22.542], [4.944, 4.693, 22.358], [6.356, 6.442, 22.84], [10.15, 4.167, 14.874], [4.987, -0.56, 24.314], [9.82, 1.935, 13.28], [7.802, 2.944, 24.358], [9.941, 8.251, 20.295], [3.622, -0.479, 20.268], [8.783, -0.49, 20.579], [7.469, 8.193, 22.545], [3.612, 6.306, 20.202], [3.692, 1.186, 23.942], [8.949, 1.192, 23.922], [10.241, 6.442, 24.289], [7.801, -0.555, 24.357], [10.197, 4.691, 22.335], [3.691, 4.687, 23.94], [4.944, 8.192, 22.359], [4.112, 4.313, 14.944], [1.92, 6.468, 18.855], [2.544, 6.436, 24.358], [6.091, -0.691, 20.764], [2.544, 2.937, 24.358], [4.987, 6.438, 24.315], [1.112, -0.563, 22.823], [8.721, 4.837, 18.559], [9.97, 4.523, 20.182], [1.112, 2.937, 22.82], [0.908, 6.625, 20.622], [2.544, -0.564, 24.363], [4.641, 1.416, 20.179], [8.949, 4.691, 23.922], [2.132, -0.523, 18.872], [8.83, 2.83, 20.097], [10.242, 2.938, 24.291], [1.568, 3.038, 16.379], [10.24, -0.558, 24.29], [4.987, 2.94, 24.316], [2.842, -0.506, 16.708], [4.945, 1.194, 22.359], [3.602, 3.233, 19.95], [5.897, 8.286, 18.608], [4.673, 8.135, 20.267], [6.165, 6.52, 20.656], [2.227, 1.186, 22.544], [4.439, 8.393, 16.895], [1.111, 6.438, 22.82], [8.948, 8.191, 23.922], [7.571, 6.433, 18.832], [7.471, 4.692, 22.543], [0.775, 2.769, 20.742], [0.544, 0.852, 18.361], [7.802, 6.441, 24.357], [6.356, 2.942, 22.841], [10.197, 8.192, 22.335], [8.538, 8.307, 18.757], [0.919, -0.538, 20.623], [5.402, -0.448, 16.407], [4.276, 1.08, 16.592], [6.008, 2.955, 20.692], [3.194, 1.253, 18.439], [4.822, 2.656, 14.024], [1.132, 4.546, 19.016], [5.119, 4.917, 16.488], [6.727, 4.355, 16.031], [3.637, 4.302, 12.117], [7.896, 5.303, 11.732], [8.581, 0.782, 18.383], [8.327, 6.848, 16.818], [9.894, 7.764, 16.884], [5.911, 0.956, 18.701], [0.611, 6.313, 17.245], [5.947, 5.034, 18.504], [5.342, 6.752, 16.275], [7.44, 2.923, 17.866], [1.795, 3.286, 13.563], [9.576, 1.861, 16.283], [3.408, 1.603, 15.099], [6.166, 3.735, 13.193], [1.032, 0.173, 14.823], [0.322, 2.552, 14.824], [1.849, 7.408, 13.367], [1.916, 9.118, 14.799], [1.758, 5.575, 15.154]]}, "run_times": ["melt and quench of 2 cells with the learned potential PET-MAD, 64 runs (170 atoms): 3,037 to 6,193 s each on 4 vCPUs (AMD EPYC, Intel Xeon).", "r²SCAN relaxation, 128 runs (170 atoms): 350 to 2,711 s each on 16 vCPUs (AMD EPYC, Intel Xeon).", "HSE06 single point, 4 runs (170 atoms): 1,071 to 3,193 s each on 16 vCPUs (AMD EPYC, Intel Xeon)."]}